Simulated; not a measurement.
{"formula": "RbAu4TlP2", "space_group": "I-4", "property": "relaxed structure and formation energy", "method": {"name": "r²SCAN+rVV10", "program": "our DFT code"}, "notes": ["The values with spin–orbit coupling rest on a further run, with no atom moved. All the others leave it out. In our tests on six compounds, our DFT code and VASP differed by 0.01 eV per atom on average in the coupling's effect on the formation energy.", "The hull is built from a list of measured and predicted phases of these elements, in the same method. Most of those were relaxed by a learned potential and then loosely by DFT, which in a few left the potential's cell as it was.", "In our tests the cohesive energies of 22 transition metals missed by 0.4 eV per atom on average, and a compound carries its elements' errors in proportion.", "Without spin–orbit coupling, which lowers free atoms of Tl, Pb, Bi and Po, the cohesive energy is too high.", "A label such as P1 counts that element's sites, in the structure's order.", "The formation energy is relative to bcc Rb, fcc Au, hcp Tl and black P (measured enthalpies usually start from red P or else from white P, which lies higher).", "Our list of phases has no other structure of this formula, so none was compared.", "Without spin–orbit coupling, a narrow gap in r²SCAN+rVV10 of a compound of Sb, Te, Hg or Tl can be too wide as well as too narrow.", "With spin–orbit coupling a gap in r²SCAN+rVV10 is usually too narrow, so it needn't be nearer the real one than the gap without."], "structure": {"cell": {"a": 5.598, "c": 14.554}, "sites": [["Rb", "2a", 0, 0, 0], ["Au", "8g", 0.073, 0.2442, 0.6283], ["Tl", "2c", 0, 0.5, 0.25], ["P", "2b", 0, 0, 0.5], ["P", "2d", 0, 0.5, 0.75]], "relaxed_in": "r²SCAN+rVV10", "before_relaxation": {"source": "a calculated one from the Open Quantum Materials Database", "space_group": "I-4", "cell": {"a": 5.893, "c": 14.66}, "sites": [["Rb", "2a", 0, 0, 0], ["Au", "8g", 0.0279, 0.2472, 0.6267], ["Tl", "2c", 0, 0.5, 0.25], ["P", "2b", 0, 0, 0.5], ["P", "2d", 0, 0.5, 0.75]]}}, "values": {"formation_energy_eV_per_atom": -0.159, "energy_above_hull_meV_per_atom": 107, "cohesive_energy_eV_per_atom": 3.35, "band_gap_eV": 1.02, "gap_is_direct": false, "least_direct_gap_eV": 1.2, "density_g_per_cm3": 8.3, "volume_Å3_per_atom": 28.5, "magnetic_order": "none", "formation_energy_with_spin_orbit_eV_per_atom": -0.142, "band_gap_with_spin_orbit_eV": 0.74, "least_direct_gap_with_spin_orbit_eV": 1.02, "dimensions_of_bonding": 3, "is_polar": false, "nearest_neighbours_Å": {"Au–P": 2.31, "Au–Tl": 3.27, "Rb–Au": 3.35}, "neighbours": {"Rb": "8 Au (4 at 3.35 and 4 at 3.98 Å) and 4 P at 3.96 Å [4 more P at 4.59 Å]", "Au": "2 P at 2.31 and 2.35 Å (160° apart), 2 Au at 2.85 and 2.98 Å, 1 Tl at 3.27 Å and 2 Rb at 3.35 and 3.98 Å [1 more Tl at 3.91 Å]", "Tl": "4 Au at 3.27 Å [tetrahedron, angles 107 to 114°]", "P1": "4 Au at 2.35 Å and 4 Rb at 3.96 Å", "P2": "4 Au at 2.31 Å"}, "lowest_mixture_of_other_formulas": [{"formula": "RbAu2P", "space_group": "Cmcm", "share_of_atoms": 0.5, "formation_energy_eV_per_atom": -0.413, "structure_is_by_analogy": true}, {"formula": "Au2TlP2", "space_group": "Cmcm", "share_of_atoms": 0.312, "formation_energy_eV_per_atom": -0.176, "structure_is_from": "our own calculations"}, {"formula": "AuTl", "space_group": "P2_1/m", "share_of_atoms": 0.125, "formation_energy_eV_per_atom": -0.039, "structure_is_from": "OQMD"}, {"formula": "Au", "share_of_atoms": 0.062}], "energy_above_that_mixture_meV_per_atom": 107}, "notes_on_the_results": {"notes": ["DFT reaches this structure both by itself and after a learned potential has taken the relaxation's first steps. No distortion of lower symmetry was looked for, except any that an order of spins or orbitals brings, so the crystal may be unstable against one.", "No moments survive from a start with parallel spins.", "The band gap is indirect, from Γ to a point near k = (0.25, 0.32, 1). The least direct gap lies at the zone-boundary point k = (0.5, 0.5, 0.5). Here k is in the reciprocal axes of the conventional cell."], "on_the_method": {"known_error": "On compounds with a large volume per atom in our tests, it missed measured formation enthalpies by 0.06 eV per atom and volumes by 1.7% on average. Its competing phases and elements may have used any of our builds. Put on one zero, their energies agreed within 0.13 meV per atom in nine of ten, but about one magnetic run in fifty ended in another state."}}, "run_times": {"relaxation_and_ground_state": ["The learned potential PET-MAD, first guess at the structure, which DFT may not use (8 atoms): 13 s on 4 vCPUs (AMD EPYC).", "Our DFT code, r²SCAN+rVV10 single point, 3 runs (8 atoms): from 8 s (32 k-points) to 21 s (32 k-points, spin-polarised) on 4 vCPUs (Intel Xeon), summing to 50 s.", "Our DFT code, r²SCAN+rVV10 relaxation, 2 runs (8 atoms): 9 s (32 k-points, 5 steps) and 16 s (72 k-points, 7 steps) on 4 vCPUs (AMD EPYC).", "Our DFT code, r²SCAN+rVV10 relaxation (8 atoms, 200 k-points, 2 steps): 9 s on 16 vCPUs (Intel Xeon).", "Our DFT code, r²SCAN+rVV10 single point with band energies, 3 runs (8 atoms, 36 k-points): from 8 s (bands at 17 k-points) to 46 s (bands at 68 k-points) on 4 vCPUs, summing to 71 s.", "Our DFT code, r²SCAN+rVV10+SOC single point with band energies, 2 runs (8 atoms, 32 k-points): 13 s (bands at 10 k-points) and 16 s (with a search for the band edges over many further k-points) on 16 vCPUs (Intel Xeon).", "Together these used 21 vCPU-minutes."]}}